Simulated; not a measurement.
{"formula": "Tb6Mn23", "space_group": "Fm-3m", "property": "magnetic ground state among collinear orders", "method": {"name": "r²SCAN", "program": "our DFT code", "known_error": "On metals of V to Ni other than oxides and halides in our tests, it told rightly whether a magnet has a net moment or is an antiferromagnet in 82 of 96, made strong magnets' net moments 14% too large on average, and gave moments to 13 of 22 that have no magnetic order. Its competing phases and elements may have used any of our builds. Put on one zero, their energies agreed within 0.13 meV per atom in nine of ten, but about one magnetic run in fifty ended in another state."}, "notes": ["The moments are spins alone, and a site's is that within a sphere whose radius is about 0.4 of its atom's shortest bond.", "A label such as Mn1 counts that element's sites, in the structure's order.", "The polarisation is averaged over about 0.1 eV.", "Moments that are too large can reverse the polarisation's sign, as they do in iron.", "Tb is calculated as trivalent, with its 4f electrons held in the core, so their moment and levels are left out. Its PAW file is pslibrary's, regenerated with an added f projector that was set by agreement with VASP.", "In our tests r²SCAN made most magnetic metals' net moments too large, a few by over half. A weak moment can be several times too large, and even a large one may not be real.", "r²SCAN's large moments on Mn made several metals' volumes over 5% too large in our tests."], "caution": "Some of these results are doubtful; see the notes after them.", "values": {"magnetic_order_without_4f_moments": "ferrimagnetic", "kind_of_order_is_decided_in_this_method": true, "net_moment_without_4f_moments_μB_per_formula_unit": 34.9, "magnetisation_without_4f_moments_T": 0.78, "site_moments_without_4f_moments_μB": {"Tb": 0.13, "Mn1": -3.55, "Mn2": -3.69, "Mn3": 3.85, "Mn4": 3.35}, "spin_polarisation_at_fermi_level_percent_without_4f_moments": 82, "list_of_orders": [{"order": "the ground state's order (spins opposed in all of the Mn2–Mn4 pairs at 2.62 Å, all of the Mn1–Mn3 pairs at 2.69 Å and none of the Mn3–Mn3 pairs at 3.11 Å)", "energy_meV_per_magnetic_atom": -39}, {"order": "spins opposed in all of the Mn2–Mn4 pairs at 2.62 Å, none of the Mn1–Mn3 pairs at 2.69 Å and none of the Mn3–Mn3 pairs at 3.11 Å", "energy_meV_per_magnetic_atom": 0}, {"order": "spins opposed in all of the Mn2–Mn4 pairs at 2.62 Å, half of the Mn1–Mn3 pairs at 2.69 Å and all of the Mn3–Mn3 pairs at 3.11 Å", "energy_meV_per_magnetic_atom": 2.6}]}, "structure": {"cell": {"a": 12.759}, "sites": [["Tb", "24e", 0.2958, 0, 0], ["Mn", "4a", 0, 0, 0], ["Mn", "24d", 0, 0.25, 0.25], ["Mn", "32f", 0.1199, 0.1199, 0.1199], ["Mn", "32f", 0.322, 0.322, 0.322]], "relaxed_in": "r²SCAN", "starting_structure": "a calculated one from the Materials Project"}, "measured": ["The measured magnetic order is ferrimagnetic, from the saturation moments (DeSavage et al., Journal of Applied Physics, 1965). The calculation holds the 4f electrons of Tb in the core, and so leaves out their moments.", "A real order can be non-collinear, or repeat over a longer distance than any of the few arrangements that are calculated."], "ground_state": {"method": "r²SCAN", "program": "our DFT code", "energy_above_hull_meV_per_atom": 0}, "notes_on_the_results": {"notes": ["By their coarse meshes of k-points, the list's energies can be several meV off.", "Spins are parallel out to 2.60 Å, and opposed in all of the Mn2–Mn4 pairs at 2.62 Å and in all of the Mn1–Mn3 pairs at 2.65 Å.", "This is the lowest state found from 79 collinear starts. The list's distances and energies, per Mn, are from rougher runs with fewer k-points, on the structure relaxed from parallel spins. With the two compared states relaxed and with the full k-points, this state lies 41 meV per Mn below the state that parallel spins led to. Some spins of a parallel start turned over by themselves, so there is no relaxed parallel state to compare with. The list leaves out further states, from +10.6 up."]}}